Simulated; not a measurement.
{"formula": "LiInTe2", "space_group": "I-42d", "property": "infrared spectrum", "method": {"name": "r²SCAN+rVV10, from the harmonic vibrations at Γ and the Born charges, with the response to a field in r²SCAN", "program": "dft", "known_error": "In our tests of r²SCAN on 200 measured infrared and Raman lines of 41 crystals, half of the frequencies were within 1.6% and nine in ten within 7%, soft ones worst, but no intensity was compared with a measurement."}, "notes": ["By symmetry, the optical modes are A1 + 3B1, seen in Raman spectra alone; 3B2 + 6E, seen in both Raman and infrared spectra; and 2A2, seen in neither.", "Only a few kinds of bond are examined in naming a mode's motion, so it may also stretch others.", "The lines are at their harmonic, transverse frequencies. Stability away from Γ wasn't calculated. Intensities are areas, averaged over directions and for a mole of the formula as it's written. A relative one has the largest as 100, and is null where symmetry forbids the line. Brackets give the direction of the field that is absorbed. Only the main shares of the kinetic energy are given.", "The values leave out spin–orbit coupling.", "The remaining notes are on the crystal's structure and ground state.", "The gap in r²SCAN+rVV10 is typically 20 to 30% too narrow, by our tests.", "With spin–orbit coupling a gap in r²SCAN+rVV10 is usually too narrow, so it needn't be nearer the real one than the gap without."], "values": {"infrared_active_lines": 9, "strongest_line_cm-1": 316, "its_intensity_km_per_mol": 343, "total_intensity_km_per_mol": 766, "highest_polar_longitudinal_frequency_cm-1": 334, "lines": [{"frequency_cm-1": 43, "symmetry": "E (⊥ c)", "relative_intensity": 0, "raman_active": true, "kinetic_energy": "Te 75%, In 21%"}, {"frequency_cm-1": 60, "symmetry": "B2 (∥ c)", "relative_intensity": 4, "raman_active": true, "kinetic_energy": "Te 71%, In 25%"}, {"frequency_cm-1": 61, "symmetry": "E (⊥ c)", "relative_intensity": 2, "raman_active": true, "kinetic_energy": "Te 64%, In 34%"}, {"frequency_cm-1": 69, "symmetry": "B1", "relative_intensity": null, "raman_active": true, "kinetic_energy": "Te 59%, In 38%"}, {"frequency_cm-1": 91, "symmetry": "A2", "relative_intensity": null, "raman_active": false, "kinetic_energy": "Te 100%"}, {"frequency_cm-1": 115, "symmetry": "A1", "relative_intensity": null, "raman_active": true, "kinetic_energy": "Te 100%"}, {"frequency_cm-1": 134, "symmetry": "A2", "relative_intensity": null, "raman_active": false, "kinetic_energy": "Te 100%", "motion": "stretches In–Te"}, {"frequency_cm-1": 163, "symmetry": "B2 (∥ c)", "relative_intensity": 28, "raman_active": true, "kinetic_energy": "Te 56%, In 44%", "motion": "stretches In–Te"}, {"frequency_cm-1": 166, "symmetry": "E (⊥ c)", "relative_intensity": 50, "raman_active": true, "kinetic_energy": "In 55%, Te 44%", "motion": "stretches In–Te"}, {"frequency_cm-1": 166, "symmetry": "B1", "relative_intensity": null, "raman_active": true, "kinetic_energy": "In 62%, Te 38%", "motion": "stretches In–Te"}, {"frequency_cm-1": 169, "symmetry": "E (⊥ c)", "relative_intensity": 1, "raman_active": true, "kinetic_energy": "In 58%, Te 41%", "motion": "stretches In–Te"}, {"frequency_cm-1": 311, "symmetry": "E (⊥ c)", "relative_intensity": 4, "raman_active": true, "kinetic_energy": "Li 97%", "motion": "stretches Li–Te"}, {"frequency_cm-1": 316, "symmetry": "E (⊥ c)", "relative_intensity": 100, "raman_active": true, "kinetic_energy": "Li 96%", "motion": "stretches Li–Te"}, {"frequency_cm-1": 320, "symmetry": "B2 (∥ c)", "relative_intensity": 34, "raman_active": true, "kinetic_energy": "Li 94%", "motion": "stretches Li–Te"}, {"frequency_cm-1": 331, "symmetry": "B1", "relative_intensity": null, "raman_active": true, "kinetic_energy": "Li 97%", "motion": "stretches Li–Te"}]}, "structure": {"cell": {"a": 6.441, "c": 12.598}, "sites": [["Li", "4a", 0, 0, 0], ["In", "4b", 0, 0, 0.5], ["Te", "8d", 0.2422, 0.25, 0.125]], "relaxed_in": "r²SCAN+rVV10", "starting_structure": "a calculated one from the Materials Project"}, "ground_state": {"method": "r²SCAN+rVV10", "program": "dft", "energy_above_hull_meV_per_atom": 0, "magnetic_order": "none"}, "notes_on_the_results": {"notes": ["The Born charges, as means over directions and each element's atoms, are 0.97 for Li, 2.68 for In and −1.83 for Te. A line's dipole needn't follow from the mean Born charges, since their principal values run from −2.28 to −1.57 for Te."]}, "run_times": {"this_property": ["r²SCAN+rVV10 finite-difference Γ-point phonons with their ground state (8 atoms, 75 k-points): 4.3 min on 4 vCPUs (Intel Xeon Platinum 8124M).", "r²SCAN DFPT permittivity and Born charges with their ground state (8 atoms, 75 k-points, further k-points of its own for the field's response): 1.9 min on 4 vCPUs (AMD EPYC 7R13).", "Together these used 25 vCPU-minutes."]}}